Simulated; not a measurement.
{"formula": "K2ThSnTe4", "space_group": "P2/m", "property": "electric field gradients and quadrupole couplings", "method": {"name": "r²SCAN+rVV10", "program": "dft", "known_error": "In our tests on 74 crystals, 83 quadrupole couplings of various elements lay typically 10% from the measured ones, and within 25% four times in five, though small ones can be far off."}, "notes": ["The gradients are for atoms at rest. Vzz is the tensor's principal value of largest size. A coupling is the size of eQVzz/h, for the isotope's tabulated quadrupole moment Q (Stone, IAEA, INDC(NDS)-0833, 2021). A site's number counts its element's sites in the structure's order.", "Spin–orbit coupling is left out, which can move the gradients at and beside Th, Sn and Te. In our tests it moved some heavy elements' by next to nothing, and Bi's in Bi₂Se₃ by over half.", "We haven't compared a gradient at Th with measurement, so the known error doesn't cover it.", "The remaining notes are on the crystal's structure and ground state.", "Without spin–orbit coupling, a narrow gap in r²SCAN+rVV10 of a compound of Sb, Te, Hg or Tl can be too wide as well as too narrow."], "structure": {"cell": {"a": 8.037, "b": 4.601, "c": 8.405, "beta": 107.85}, "sites": [["K", "1a", 0, 0, 0], ["K", "1e", 0.5, 0.5, 0], ["Th", "1f", 0, 0.5, 0.5], ["Sn", "1g", 0.5, 0, 0.5], ["Te", "2m", 0.2347, 0, 0.7147], ["Te", "2n", 0.2542, 0.5, 0.2864]], "relaxed_in": "r²SCAN+rVV10", "starting_structure": "a calculated one from the Alexandria database"}, "values": {"sites": {"K1": {"Vzz_1e21_V_per_m2": -0.82, "asymmetry": 0.32, "Vzz_axis": "at 55° to its shortest bond (to Te)", "isotope": "39K", "quadrupole_coupling_size_MHz": 1.19, "highest_NQR_line_MHz": 0.605}, "K2": {"Vzz_1e21_V_per_m2": -0.67, "asymmetry": 0.64, "Vzz_axis": "at 57° to its shortest bond (to Te)", "isotope": "39K", "quadrupole_coupling_size_MHz": 0.977, "highest_NQR_line_MHz": 0.52}, "Th": {"Vzz_1e21_V_per_m2": -13.3, "asymmetry": 0.58, "isotope": "229Th", "quadrupole_coupling_size_MHz": 1001, "highest_NQR_line_MHz": 284}, "Sn": {"Vzz_1e21_V_per_m2": 3.43, "asymmetry": 0.01}, "Te1": {"Vzz_1e21_V_per_m2": 8.99, "asymmetry": 0.13}, "Te2": {"Vzz_1e21_V_per_m2": -14.0, "asymmetry": 0.01}}}, "ground_state": {"method": "r²SCAN+rVV10", "program": "dft", "energy_above_hull_meV_per_atom": 12, "magnetic_order": "none"}, "run_times": {"this_property": ["r²SCAN+rVV10 single point with electric field gradients (8 atoms, 140 k-points): 22 s on 4 vCPUs (AMD EPYC)."]}}